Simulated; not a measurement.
{"formula": "KLiPO3F·H2O", "space_group": "P2_1/c", "property": "Seebeck coefficient against doping and temperature", "of": {"carriers": "holes"}, "method": {"name": "Boltzmann equation at a constant relaxation time, on r²SCAN's bands with spin–orbit coupling", "program": "The DFT code and BoltzTraP2 26.3.1", "known_error": "In our only tests with gaps over 1 eV in r²SCAN, on three oxides and TiCoSb, whose gaps reach 2.2 eV, it fell short of all 14 measured coefficients, typically by a third. Our checks add no k-points between the lines that a note describes, so a value can occasionally be off by several times what they show, above all where many bands cross near an edge, as in a supercell."}, "notes": ["Each mass is that of one parabolic band with as many holes and the same conductivity or Seebeck coefficient.", "The values without an axis are for grains of all orientations side by side. In so low a symmetry the axes are the conductivity's principal ones, which are found anew at each doping and temperature.", "While one sign of carrier conducts, the coefficient depends on how the relaxation time changes with energy, and not on its length. The second set of values has scattering in proportion to the density of states, which in doped crystals missed measurements by more, nearly always falling short, and sometimes had the wrong sign.", "Doping only moves the Fermi level in the static crystal's bands, which is crude at 10²¹ per cm³. Phonon drag and polarons are left out, and whether the crystal can be so doped or so heated isn't calculated.", "The remaining notes are on the crystal's structure and ground state.", "The gap in r²SCAN is typically 20 to 30% too narrow, by our tests."], "caution": "Some of these results are doubtful; see the notes after them.", "structure": {"cell": {"a": 5.392, "b": 7.406, "c": 12.427, "beta": 108.9}, "sites": [["K", "4e", 0.1637, 0.2232, 0.3436], ["Li", "4e", 0.3193, 0.0406, 0.6371], ["H", "4e", 0.3607, 0.5945, 0.6586], ["H", "4e", 0.456, 0.1038, 0.1581], ["P", "4e", 0.2418, 0.727, 0.9492], ["O", "4e", 0.019, 0.6245, 0.8671], ["O", "4e", 0.2694, 0.704, 0.0739], ["O", "4e", 0.4452, 0.005, 0.209], ["O", "4e", 0.5008, 0.7118, 0.9265], ["F", "4e", 0.1633, 0.5647, 0.4241]], "relaxed_in": "r²SCAN", "starting_structure": "a calculated one from the Materials Project"}, "values": {"net_doping_per_cm3": [1e+18, 1e+19, 1e+20, 1e+21], "seebeck_coefficient_microvolt_per_K": {"300 K": [776, 577, 378, 173], "600 K": [804, 605, 406, 204], "900 K": [822, 624, 425, 224]}, "seebeck_coefficient_with_scattering_by_density_of_states_microvolt_per_K": {"300 K": [784, 585, 387, 184], "600 K": [816, 618, 419, 218], "900 K": [833, 635, 436, 235]}, "seebeck_coefficient_by_axis_microvolt_per_K": {"best conducting": {"300 K": [773, 574, 376, 171], "600 K": [810, 612, 413, 214], "900 K": [838, 640, 441, 243]}, "second": {"300 K": [784, 586, 386, 178], "600 K": [790, 592, 393, 187], "900 K": [799, 601, 402, 197]}, "third": {"300 K": [770, 571, 372, 168], "600 K": [808, 609, 410, 207], "900 K": [816, 617, 418, 213]}}, "conductivity_over_relaxation_time_1e18_per_ohm_m_s": {"300 K": [0.00074, 0.0074, 0.073, 0.65], "600 K": [0.00041, 0.0041, 0.041, 0.37], "900 K": [0.00029, 0.0029, 0.029, 0.27]}, "conductivity_over_relaxation_time_by_axis_1e18_per_ohm_m_s": {"best conducting": {"300 K": [0.001, 0.01, 0.1, 0.9], "600 K": [0.00057, 0.0057, 0.057, 0.52], "900 K": [0.00043, 0.0043, 0.042, 0.4]}, "second": {"300 K": [0.00071, 0.0071, 0.07, 0.65], "600 K": [0.00039, 0.0039, 0.038, 0.35], "900 K": [0.00025, 0.0025, 0.025, 0.22]}, "third": {"300 K": [0.00048, 0.0048, 0.047, 0.42], "600 K": [0.00027, 0.0027, 0.027, 0.24], "900 K": [0.00019, 0.0019, 0.019, 0.17]}}, "fermi_level_below_the_valence_band_top_eV": {"300 K": [-0.2, -0.14, -0.08, -0.02], "600 K": [-0.44, -0.32, -0.2, -0.07], "900 K": [-0.68, -0.5, -0.32, -0.13]}, "conductivity_mass_in_electron_masses": {"300 K": [38, 38, 39, 43], "600 K": [69, 69, 70, 76], "900 K": [98, 98, 99, 110]}, "seebeck_mass_in_electron_masses": {"300 K": [8.9, 8.9, 8.8, 7.5], "600 K": [5.5, 5.5, 5.5, 5.0], "900 K": [4.2, 4.2, 4.2, 3.9]}, "highest_power_factor_over_relaxation_time_1e10_W_per_m_K2_s": {"300 K": 2.0, "600 K": 1.5, "900 K": 1.3}, "doping_at_that_power_factor_per_cm3": {"300 K": 7e+20, "600 K": 1e+21, "900 K": 1e+21}, "seebeck_coefficient_at_that_power_factor_microvolt_per_K": {"300 K": 205, "600 K": 204, "900 K": 224}, "gap_of_these_bands_eV": 5.83}, "ground_state": {"method": "r²SCAN", "program": "dft", "energy_above_hull_meV_per_atom": 36, "magnetic_order": "none"}, "notes_on_the_results": {"notes": ["The holes are so heavy that they may hop rather than move in bands, which the calculation assumes.", "The bands have a gap of 5.83 eV, against a gap of 5.83 eV without spin–orbit coupling.", "Within 0.3 eV of their top, the valence bands have maxima at the zone-boundary point k = (0, 0.5, 0) (one valley), at the zone-boundary point k = (0, 0.5, 0.5) (one valley, 0.01 eV lower), at Γ (one valley, 0.13 eV lower) and at the zone-boundary point k = (0, 0, 0.5) (one valley, 0.14 eV lower). Here k is in the reciprocal axes of the conventional cell. Valleys with a barrier of under 15 meV between them count as one. Where two bands cross, the interpolation can make the crossing look like a valley.", "The sums count the calculated bands' states within 1.2 eV of the band edges, with BoltzTraP2's limit on the Fermi function's argument (fd._FD_XMAX) set to 60. For the second set, our script finds the mean squared velocity at each energy in bins of 0.005 meV, on up to eight randomly shifted k-meshes.", "BoltzTraP2 interpolated the bands from 258 k-points that symmetry leaves distinct, and misses further points near the edges by about 1 meV. The crystal's lattice planes lie up to 11.8 Å apart, so each k-point near a band edge was put on a line of 12 across the zone, at right angles to those planes. As a check, the sums were repeated with lines of half as many, and with a Fourier series that is smoother from one line to the next, each time with other random shifts. That changes the given tables of Seebeck coefficients and conductivities by 4% or less, with a coefficient's size taken as at least 86 μV/K and at most 500.", "The highest power factor is sought among the dopings of 10¹⁷ to 10²¹ per cm³ that give the coefficient the carriers' own sign, and leave the Fermi level within 0.5 eV of the gap. At 600 and 900 K it is still rising at one of those limits."]}, "run_times": {"this_property": ["r²SCAN+SOC single point with band energies, 3 runs (40 atoms, 24 k-points): from 35 s (bands at 14 k-points) to 2.6 min (bands at 73 k-points) on 16 vCPUs (Intel Xeon), summing to 4.1 min.", "r²SCAN+SOC single point with band energies (40 atoms, 24 k-points, bands at 176 k-points): 2.8 min on 16 vCPUs (Intel Xeon).", "BoltzTraP2, band interpolation and Boltzmann transport, 3 runs (40 atoms, 15 bands): from 37 s (150 irreducible k-points) to 40 s (258 irreducible k-points) on 4 vCPUs (AMD EPYC), summing to 1.9 min.", "BoltzTraP2, band interpolation and search for valleys (40 atoms, 15 bands, 88 irreducible k-points): 2 s on 4 vCPUs (AMD EPYC).", "Together these used 2.0 vCPU-hours."]}}